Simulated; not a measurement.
{"formula": "C5H11F3N2", "space_group": "P-1", "property": "band gap", "method": {"name": "HSE06, without phonons or spin–orbit coupling, but for the values that name the coupling", "program": "dft", "known_error": "In our tests on crystals of molecules or rare-gas atoms, HSE06's gap was 2 to 4.6 eV narrower than our G₀W₀'s and 3.8 narrower than one measured band gap, though 0.3 above one edge of absorption."}, "notes": ["Coordinates of k are in the reciprocal axes of the conventional cell."], "caution": "The crystal's structure or ground state is in some doubt; see the notes after the results.", "values": {"band_gap_eV": 5.89, "gap_type": "direct", "valence_top_at": "zone-boundary point k = (0, 0.5, 0)", "conduction_bottom_at": "zone-boundary point k = (0, 0.5, 0)", "least_direct_gap_eV": 5.89, "band_gap_with_spin_orbit_eV": 5.89}, "structure": {"cell": {"a": 6.925, "b": 8, "c": 8.05, "alpha": 101.41, "beta": 112.71, "gamma": 112.95}, "sites": [["C", "2i", 0.0025, 0.1189, 0.2251], ["C", "2i", 0.1731, 0.3738, 0.5547], ["C", "2i", 0.2358, 0.4914, 0.3426], ["C", "2i", 0.3472, 0.6488, 0.5162], ["C", "2i", 0.404, 0.6894, 0.8531], ["H", "2i", 0.0971, 0.9812, 0.7258], ["H", "2i", 0.1064, 0.7721, 0.1538], ["H", "2i", 0.1209, 0.8932, 0.917], ["H", "2i", 0.1362, 0.0843, 0.2155], ["H", "2i", 0.1106, 0.2735, 0.6188], ["H", "2i", 0.2184, 0.483, 0.2017], ["H", "2i", 0.2745, 0.6173, 0.8967], ["H", "2i", 0.4348, 0.8371, 0.869], ["H", "2i", 0.4512, 0.8068, 0.5593], ["H", "2i", 0.4229, 0.2992, 0.0558], ["H", "2i", 0.457, 0.0884, 0.6746], ["N", "2i", 0.129, 0.3221, 0.3703], ["N", "2i", 0.3055, 0.5722, 0.6458], ["F", "2i", 0.0713, 0.311, 0.8877], ["F", "2i", 0.331, 0.8817, 0.1903], ["F", "2i", 0.2933, 0.0579, 0.5722]], "relaxed_in": "r²SCAN+rVV10", "starting_structure": "a measured one from the Crystallography Open Database"}, "ground_state": {"method": "r²SCAN+rVV10", "program": "dft", "energy_above_hull_meV_per_atom": 186, "band_gap_eV": 4.94, "magnetic_order": "none"}, "notes_on_the_results": {"notes": ["The valence bands are as high at the zone-boundary point k = (0, 0.5, −0.5), to within 0.01 eV.", "Spin–orbit coupling doesn't change the gap in r²SCAN on this structure, and so is taken not to change HSE06's.", "The remaining notes are on the crystal's structure and ground state.", "The crystal's relaxation moved far from the starting structure.", "Its volume ends 8% smaller than in the measured structure from which it began. The calculation leaves out thermal and zero-point expansion."]}, "run_times": {"this_property": ["HSE06 single point with band energies (42 atoms, 3×3×3 k-mesh, bands at 7 k-points): 14 s on 16 vCPUs (AMD EPYC).", "r²SCAN single point, 2 runs (42 atoms): 11 s (36 k-points) and 13 s (120 k-points) on 16 vCPUs (Intel Xeon).", "r²SCAN single point with band energies, 3 runs (42 atoms, 36 k-points): from 6 s (bands at 45 k-points) to 10 s (bands at 30 k-points) on 16 vCPUs, summing to 23 s.", "r²SCAN+SOC single point with band energies (42 atoms, 36 k-points, with a search for the band edges over many further k-points): 29 s on 16 vCPUs (Intel Xeon).", "Together these used 24 vCPU-minutes.", "Of these, the runs added for a study of the band edges with spin–orbit coupling (methods run: r²SCAN, r²SCAN+SOC) used 20 vCPU-minutes.", "A calculation may also rest on runs that weren't added for it."]}}